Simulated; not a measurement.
{"material": "amorphous Al₀.₈Si₀.₂O₀.₉₇N₀.₄₂ on 4H-SiC", "family": "amorphous insulators on GaN and silicon carbide", "design": {"channel": "4H-SiC", "host": "Al", "guest": "Si", "share": 0.2, "nitrogen": 0.3}, "what": "one periodic stack of amorphous Al₀.₈Si₀.₂O₀.₉₇N₀.₄₂ and 4H-SiC(0001), with two interfaces", "formula": "Al40C120H24N24O56Si130", "method": "Quenched from the melt with the learned potential PET-MAD, and partly relaxed in r²SCAN with the channel's inner planes held. The barriers use this stack's line-up, HSE06 edges for the channel, and dielectric-dependent PBE0 edges for the vibrating glass. The channel is two mirrored halves, whose backs are capped with hydrogen and face each other across a gap.", "check_against_measurements": {"summary": "Barriers for holes were compared with 18 photoemission values from three groups, mostly of simple oxides on GaN. A change of insulator within one group's values was 0.63 eV off, against 1.03 eV for predicting no change, but among the metal oxides alone it was hardly better than predicting no change. Barriers for electrons failed the same check (1.6 eV off, no better than no change), and oxynitrides, the interface's own dipole and the other properties are unchecked.", "properties": {"barrier for holes": {"bar": "missed, with an error in a change of 0.63 eV, where 0.5 was allowed and predicting no change gives 1.03", "least_change_taken_as_resolved": "0.65 eV"}}, "failed": {"barrier for electrons": "an error in a change of 1.63 eV, against a bar of 0.50 and 1.60 for predicting no change"}}, "known_limit": "Against 12 measured cases on GaN and SiC, ten of this method's conduction edges were within about 0.8 eV, as often high as low. MgO's was about 3 eV too low, and that of an oxide of Al and Ti 1.5 eV too high. So a change in the barrier for electrons between insulators was no better than predicting none.", "caveats": ["By our own rule, a cell is partly crystallised if its cations' strongest Bragg peak is over half a perfect crystal's. Glassy ones have 0.15 to 0.4 of it, and some lie between.", "The hybrid's gaps of these glasses can miss those of real films by about 2 eV either way. Silica's is 9.9 eV against a measured 8.9 (Afanas'ev and Stesmans, 2000), and MgO's barriers on GaN are 2.3 eV for holes and 0.1 for electrons, against a measured 1.2 and 2.8 (Supardan and colleagues, 2019)."], "against_photoemission": "This very pair wasn't compared. In the check's Al₂O₃ on 4H-SiC, the insulator's conduction edge over the channel's valence edge is 0.82 eV below one group's measured value, and the barrier for holes is 0.71 eV above one group's measured value. Nitrogen moves the valence edge, and this design may miss by another amount.", "quench_ps": 13.8, "partly_crystallised": false, "strongest_bragg_peak_of_the_cations": 0.227, "barriers_ev": {"electrons": 1.497, "holes": 1.268}, "r2scan_gap_at_one_k_point_ev": 1.739, "largest_force_left_ev_angstrom": 0.097, "structure_from_learned_potential": {"lattice_angstrom": [[9.228, 5.328, 0.0], [-9.228, 5.328, 0.0], [0.0, 0.0, 45.122]], "sites_fractional": [["Si", 0.0026, 0.5092, 0.6054], ["Si", 0.1766, 0.8416, 0.609], ["Si", 0.0059, 0.0091, 0.6071], ["Si", 0.156, 0.3289, 0.6065], ["Si", 0.3379, 0.6763, 0.6081], ["Si", 0.3366, 0.1748, 0.6066], ["Si", 0.5027, 0.506, 0.6079], ["Si", 0.6721, 0.8504, 0.6101], ["Si", 0.5035, 0.0084, 0.6056], ["Si", 0.6674, 0.3424, 0.6041], ["Si", 0.8302, 0.6717, 0.6064], ["Si", 0.8348, 0.1851, 0.6082], ["C", 0.1711, 0.6745, 0.5938], ["C", 0.3356, 0.0072, 0.5932], ["C", 0.1688, 0.1704, 0.5924], ["C", 0.3311, 0.502, 0.5965], ["C", 0.5039, 0.8403, 0.5933], ["C", 0.5012, 0.3412, 0.5925], ["C", 0.6654, 0.6762, 0.5942], ["C", 0.8394, 0.0142, 0.5948], ["C", 0.667, 0.1745, 0.5925], ["C", 0.835, 0.5087, 0.5919], ["C", 0.0037, 0.8384, 0.5956], ["C", 0.9999, 0.3422, 0.5921], ["Si", 0.1678, 0.6684, 0.5516], ["Si", 0.3333, 0.0008, 0.5514], ["Si", 0.1664, 0.1667, 0.551], ["Si", 0.333, 0.5005, 0.5523], ["Si", 0.5011, 0.8342, 0.5517], ["Si", 0.5001, 0.3346, 0.5509], ["Si", 0.6659, 0.6685, 0.5519], ["Si", 0.8343, 0.0028, 0.5522], ["Si", 0.6667, 0.1675, 0.5509], ["Si", 0.8336, 0.5016, 0.5506], ["Si", 0.001, 0.8342, 0.5521], ["Si", 0.9996, 0.3341, 0.5509], ["C", 0.1667, 0.5, 0.5377], ["C", 0.3333, 0.8333, 0.5377], ["C", 0.1667, 1.0, 0.5377], ["C", 0.3333, 0.3333, 0.5377], ["C", 0.5, 0.6667, 0.5377], ["C", 0.5, 0.1667, 0.5377], ["C", 0.6667, 0.5, 0.5377], ["C", 0.8333, 0.8333, 0.5377], ["C", 0.6667, 1.0, 0.5377], ["C", 0.8333, 0.3333, 0.5377], ["C", 0.0, 0.6667, 0.5377], ["C", 0.0, 0.1667, 0.5377], ["Si", 0.1667, 0.5, 0.4957], ["Si", 0.3333, 0.8333, 0.4957], ["Si", 0.1667, 1.0, 0.4957], ["Si", 0.3333, 0.3333, 0.4957], ["Si", 0.5, 0.6667, 0.4957], ["Si", 0.5, 0.1667, 0.4957], ["Si", 0.6667, 0.5, 0.4957], ["Si", 0.8333, 0.8333, 0.4957], ["Si", 0.6667, 1.0, 0.4957], ["Si", 0.8333, 0.3333, 0.4957], ["Si", 0.0, 0.6667, 0.4957], ["Si", 0.0, 0.1667, 0.4957], ["C", 0.1667, 0.6667, 0.4818], ["C", 0.3333, 0.0, 0.4818], ["C", 0.1667, 0.1667, 0.4818], ["C", 0.3333, 0.5, 0.4818], ["C", 0.5, 0.8333, 0.4818], ["C", 0.5, 0.3333, 0.4818], ["C", 0.6667, 0.6667, 0.4818], ["C", 0.8333, 0.0, 0.4818], ["C", 0.6667, 0.1667, 0.4818], ["C", 0.8333, 0.5, 0.4818], ["C", 0.0, 0.8333, 0.4818], ["C", 0.0, 0.3333, 0.4818], ["Si", 0.1667, 0.6667, 0.4399], ["Si", 0.3333, 0.0, 0.4399], ["Si", 0.1667, 0.1667, 0.4399], ["Si", 0.3333, 0.5, 0.4399], ["Si", 0.5, 0.8333, 0.4399], ["Si", 0.5, 0.3333, 0.4399], ["Si", 0.6667, 0.6667, 0.4399], ["Si", 0.8333, 0.0, 0.4399], ["Si", 0.6667, 0.1667, 0.4399], ["Si", 0.8333, 0.5, 0.4399], ["Si", 0.0, 0.8333, 0.4399], ["Si", 0.0, 0.3333, 0.4399], ["C", 1.0, 0.5, 0.4261], ["C", 0.1667, 0.8333, 0.4261], ["C", 0.0, 0.0, 0.4261], ["C", 0.1667, 0.3333, 0.4261], ["C", 0.3333, 0.6667, 0.4261], ["C", 0.3333, 0.1667, 0.4261], ["C", 0.5, 0.5, 0.4261], ["C", 0.6667, 0.8333, 0.4261], ["C", 0.5, 1.0, 0.4261], ["C", 0.6667, 0.3333, 0.4261], ["C", 0.8333, 0.6667, 0.4261], ["C", 0.8333, 0.1667, 0.4261], ["Si", 1.0, 0.5, 0.3841], ["Si", 0.1667, 0.8333, 0.3841], ["Si", 0.0, 0.0, 0.3841], ["Si", 0.1667, 0.3333, 0.3841], ["Si", 0.3333, 0.6667, 0.3841], ["Si", 0.3333, 0.1667, 0.3841], ["Si", 0.5, 0.5, 0.3841], ["Si", 0.6667, 0.8333, 0.3841], ["Si", 0.5, 1.0, 0.3841], ["Si", 0.6667, 0.3333, 0.3841], ["Si", 0.8333, 0.6667, 0.3841], ["Si", 0.8333, 0.1667, 0.3841], ["C", 0.1667, 0.6667, 0.3702], ["C", 0.3333, 0.0, 0.3702], ["C", 0.1667, 0.1667, 0.3702], ["C", 0.3333, 0.5, 0.3702], ["C", 0.5, 0.8333, 0.3702], ["C", 0.5, 0.3333, 0.3702], ["C", 0.6667, 0.6667, 0.3702], ["C", 0.8333, 0.0, 0.3702], ["C", 0.6667, 0.1667, 0.3702], ["C", 0.8333, 0.5, 0.3702], ["C", 0.0, 0.8333, 0.3702], ["C", 0.0, 0.3333, 0.3702], ["H", 0.1667, 0.6667, 0.3464], ["H", 0.3333, 0.0, 0.3464], ["H", 0.1667, 0.1667, 0.3464], ["H", 0.3333, 0.5, 0.3464], ["H", 0.5, 0.8333, 0.3464], ["H", 0.5, 0.3333, 0.3464], ["H", 0.6667, 0.6667, 0.3464], ["H", 0.8333, 0.0, 0.3464], ["H", 0.6667, 0.1667, 0.3464], ["H", 0.8333, 0.5, 0.3464], ["H", 0.0, 0.8333, 0.3464], ["H", 0.0, 0.3333, 0.3464], ["Si", 0.9993, 0.4949, 0.9999], ["Si", 0.1612, 0.8271, 0.9975], ["Si", 0.9989, 0.9984, 0.999], ["Si", 0.1656, 0.3297, 0.0011], ["Si", 0.3293, 0.6644, 0.9995], ["Si", 0.3323, 0.1668, 0.9997], ["Si", 0.497, 0.502, 0.9991], ["Si", 0.6635, 0.8337, 0.9995], ["Si", 0.5005, 0.0019, 0.0007], ["Si", 0.6668, 0.3332, 0.0015], ["Si", 0.8298, 0.6618, 0.0007], ["Si", 0.8298, 0.1631, 0.0], ["C", 0.1648, 0.6655, 0.0131], ["C", 0.3294, 0.9958, 0.0121], ["C", 0.1655, 0.162, 0.0148], ["C", 0.3325, 0.5017, 0.0139], ["C", 0.4959, 0.8323, 0.0132], ["C", 0.4997, 0.3359, 0.0139], ["C", 0.6639, 0.6668, 0.0131], ["C", 0.8311, 0.9969, 0.0137], ["C", 0.6649, 0.1654, 0.015], ["C", 0.8336, 0.4976, 0.0143], ["C", 0.9991, 0.8309, 0.0124], ["C", 0.9969, 0.3292, 0.0144], ["Si", 0.1665, 0.6667, 0.0556], ["Si", 0.3319, 0.9988, 0.0553], ["Si", 0.1664, 0.1656, 0.0559], ["Si", 0.3334, 0.5005, 0.0558], ["Si", 0.4992, 0.8331, 0.0557], ["Si", 0.4996, 0.3342, 0.0558], ["Si", 0.6659, 0.6666, 0.0555], ["Si", 0.8333, 0.9997, 0.0556], ["Si", 0.6666, 0.1665, 0.0563], ["Si", 0.8334, 0.4992, 0.056], ["Si", 0.0007, 0.8335, 0.0553], ["Si", 0.9991, 0.3324, 0.0558], ["C", 0.1667, 0.5, 0.0696], ["C", 0.3333, 0.8333, 0.0696], ["C", 0.1667, 1.0, 0.0696], ["C", 0.3333, 0.3333, 0.0696], ["C", 0.5, 0.6667, 0.0696], ["C", 0.5, 0.1667, 0.0696], ["C", 0.6667, 0.5, 0.0696], ["C", 0.8333, 0.8333, 0.0696], ["C", 0.6667, 1.0, 0.0696], ["C", 0.8333, 0.3333, 0.0696], ["C", 0.0, 0.6667, 0.0696], ["C", 0.0, 0.1667, 0.0696], ["Si", 0.1667, 0.5, 0.1116], ["Si", 0.3333, 0.8333, 0.1116], ["Si", 0.1667, 1.0, 0.1116], ["Si", 0.3333, 0.3333, 0.1116], ["Si", 0.5, 0.6667, 0.1116], ["Si", 0.5, 0.1667, 0.1116], ["Si", 0.6667, 0.5, 0.1116], ["Si", 0.8333, 0.8333, 0.1116], ["Si", 0.6667, 1.0, 0.1116], ["Si", 0.8333, 0.3333, 0.1116], ["Si", 0.0, 0.6667, 0.1116], ["Si", 0.0, 0.1667, 0.1116], ["C", 0.1667, 0.6667, 0.1256], ["C", 0.3333, 0.0, 0.1256], ["C", 0.1667, 0.1667, 0.1256], ["C", 0.3333, 0.5, 0.1256], ["C", 0.5, 0.8333, 0.1256], ["C", 0.5, 0.3333, 0.1256], ["C", 0.6667, 0.6667, 0.1256], ["C", 0.8333, 0.0, 0.1256], ["C", 0.6667, 0.1667, 0.1256], ["C", 0.8333, 0.5, 0.1256], ["C", 0.0, 0.8333, 0.1256], ["C", 0.0, 0.3333, 0.1256], ["Si", 0.1667, 0.6667, 0.1674], ["Si", 0.3333, 0.0, 0.1674], ["Si", 0.1667, 0.1667, 0.1674], ["Si", 0.3333, 0.5, 0.1674], ["Si", 0.5, 0.8333, 0.1674], ["Si", 0.5, 0.3333, 0.1674], ["Si", 0.6667, 0.6667, 0.1674], ["Si", 0.8333, 0.0, 0.1674], ["Si", 0.6667, 0.1667, 0.1674], ["Si", 0.8333, 0.5, 0.1674], ["Si", 0.0, 0.8333, 0.1674], ["Si", 0.0, 0.3333, 0.1674], ["C", 1.0, 0.5, 0.1812], ["C", 0.1667, 0.8333, 0.1812], ["C", 0.0, 0.0, 0.1812], ["C", 0.1667, 0.3333, 0.1812], ["C", 0.3333, 0.6667, 0.1812], ["C", 0.3333, 0.1667, 0.1812], ["C", 0.5, 0.5, 0.1812], ["C", 0.6667, 0.8333, 0.1812], ["C", 0.5, 1.0, 0.1812], ["C", 0.6667, 0.3333, 0.1812], ["C", 0.8333, 0.6667, 0.1812], ["C", 0.8333, 0.1667, 0.1812], ["Si", 1.0, 0.5, 0.2232], ["Si", 0.1667, 0.8333, 0.2232], ["Si", 0.0, 0.0, 0.2232], ["Si", 0.1667, 0.3333, 0.2232], ["Si", 0.3333, 0.6667, 0.2232], ["Si", 0.3333, 0.1667, 0.2232], ["Si", 0.5, 0.5, 0.2232], ["Si", 0.6667, 0.8333, 0.2232], ["Si", 0.5, 1.0, 0.2232], ["Si", 0.6667, 0.3333, 0.2232], ["Si", 0.8333, 0.6667, 0.2232], ["Si", 0.8333, 0.1667, 0.2232], ["C", 0.1667, 0.6667, 0.2372], ["C", 0.3333, 0.0, 0.2372], ["C", 0.1667, 0.1667, 0.2372], ["C", 0.3333, 0.5, 0.2372], ["C", 0.5, 0.8333, 0.2372], ["C", 0.5, 0.3333, 0.2372], ["C", 0.6667, 0.6667, 0.2372], ["C", 0.8333, 0.0, 0.2372], ["C", 0.6667, 0.1667, 0.2372], ["C", 0.8333, 0.5, 0.2372], ["C", 0.0, 0.8333, 0.2372], ["C", 0.0, 0.3333, 0.2372], ["H", 0.1667, 0.6667, 0.2609], ["H", 0.3333, 0.0, 0.2609], ["H", 0.1667, 0.1667, 0.2609], ["H", 0.3333, 0.5, 0.2609], ["H", 0.5, 0.8333, 0.2609], ["H", 0.5, 0.3333, 0.2609], ["H", 0.6667, 0.6667, 0.2609], ["H", 0.8333, 0.0, 0.2609], ["H", 0.6667, 0.1667, 0.2609], ["H", 0.8333, 0.5, 0.2609], ["H", 0.0, 0.8333, 0.2609], ["H", 0.0, 0.3333, 0.2609], ["N", 0.2943, 0.2883, 0.9084], ["N", 0.0649, 0.3611, 0.7338], ["Al", 0.6762, 0.5042, 0.667], ["O", 0.3007, 0.6422, 0.8474], ["Al", 0.0842, 0.3993, 0.7773], ["Al", 0.3285, 0.3333, 0.9473], ["Si", 0.5112, 0.1791, 0.95], ["N", 0.8269, 0.1557, 0.9616], ["N", 0.321, 0.3359, 0.7454], ["N", 0.7327, 0.1923, 0.7078], ["Al", 0.4461, 0.7451, 0.7173], ["Al", 0.896, 0.1839, 0.7221], ["N", 0.2163, 0.2711, 0.6891], ["Al", 0.9075, 0.3346, 0.9405], ["Al", 0.0263, 0.3367, 0.834], ["O", 0.1987, 0.9653, 0.9003], ["Al", 0.5983, 0.3115, 0.7876], ["Si", 0.2966, 0.4151, 0.8863], ["N", 0.2146, 0.4104, 0.8071], ["Al", 0.6661, 0.3342, 0.8951], ["O", 0.6271, 0.8062, 0.7202], ["Si", 0.2289, 0.3737, 0.7203], ["Al", 0.5405, 0.0672, 0.7152], ["N", 0.0902, 0.575, 0.7725], ["Al", 0.7418, 0.6795, 0.8816], ["Si", 0.5505, 0.0035, 0.785], ["O", 0.0579, 0.942, 0.85], ["N", 0.1295, 0.6578, 0.9089], ["O", 0.5133, 0.85, 0.9164], ["Al", 0.3425, 0.1536, 0.9023], ["Al", 0.3806, 0.3285, 0.6669], ["O", 0.9969, 0.0035, 0.9627], ["O", 0.5144, 0.998, 0.7505], ["O", 0.0137, 0.0051, 0.6457], ["O", 0.8525, 0.5446, 0.7421], ["O", 0.1512, 0.7948, 0.9587], ["O", 0.5019, 0.6714, 0.8134], ["Al", 0.4603, 0.3102, 0.8421], ["Al", 0.6629, 0.1521, 0.8398], ["O", 0.3172, 0.6676, 0.961], ["O", 0.9852, 0.5034, 0.6414], ["N", 0.4138, 0.881, 0.6948], ["Al", 0.9259, 0.5865, 0.7786], ["O", 0.684, 0.3673, 0.641], ["Al", 0.2754, 0.8884, 0.7238], ["O", 0.3005, 0.5541, 0.7111], ["O", 0.3365, 0.5554, 0.9072], ["O", 0.1081, 0.1016, 0.7824], ["N", 0.8192, 0.4796, 0.687], ["O", 0.8098, 0.6723, 0.6431], ["O", 0.9934, 0.4939, 0.8448], ["O", 0.6399, 0.8362, 0.9633], ["O", 0.597, 0.3135, 0.7464], ["O", 0.9008, 0.7601, 0.9094], ["O", 0.3488, 0.706, 0.6443], ["Al", 0.1475, 0.5801, 0.7306], ["Al", 0.9271, 0.8097, 0.8276], ["Al", 0.9273, 0.6889, 0.7152], ["O", 0.8228, 0.3292, 0.9063], ["Si", 0.8374, 0.3808, 0.6583], ["O", 0.5235, 0.3822, 0.6929], ["Al", 0.4337, 0.275, 0.7271], ["O", 0.3824, 0.0926, 0.7149], ["Al", 0.8141, 0.8846, 0.7251], ["O", 0.8272, 0.647, 0.8494], ["O", 0.3392, 0.1368, 0.8613], ["O", 0.0071, 0.2635, 0.9183], ["N", 0.6127, 0.1605, 0.8015], ["O", 0.5104, 0.4906, 0.6451], ["Al", 0.0549, 0.9208, 0.7728], ["N", 0.8197, 0.2179, 0.6456], ["O", 0.6608, 0.3172, 0.9647], ["Al", 0.7469, 0.6348, 0.9325], ["O", 0.5187, 0.0295, 0.963], ["N", 0.4394, 0.3056, 0.8025], ["O", 0.8271, 0.7586, 0.6947], ["O", 0.7603, 0.0357, 0.9052], ["Al", 0.2742, 0.2787, 0.7856], ["Si", 0.1572, 0.6408, 0.9453], ["Al", 0.2358, 0.7671, 0.7772], ["N", 0.574, 0.9536, 0.85], ["Al", 0.4767, 0.679, 0.9316], ["O", 0.4829, 0.505, 0.9617], ["N", 0.5171, 0.1819, 0.9136], ["O", 0.3377, 0.1887, 0.6422], ["Al", 0.8156, 0.4792, 0.8395], ["N", 0.6984, 0.8817, 0.6476], ["O", 0.5006, 0.0003, 0.6422], ["Al", 0.6594, 0.9879, 0.9408], ["O", 0.1081, 0.7166, 0.7119], ["N", 0.9103, 0.076, 0.6896], ["O", 0.2438, 0.8486, 0.8521], ["Si", 0.3644, 0.8565, 0.6586], ["O", 0.8641, 0.0462, 0.7476], ["N", 0.3597, 0.1807, 0.9619], ["Al", 0.7482, 0.3747, 0.7214], ["N", 0.4023, 0.4445, 0.8554], ["Al", 0.8373, 0.8427, 0.661], ["Al", 0.6643, 0.8355, 0.8225], ["Si", 0.3633, 0.5378, 0.8288], ["O", 0.6677, 0.9527, 0.7913], ["O", 0.8556, 0.2047, 0.852], ["O", 0.942, 0.8376, 0.7412], ["Si", 0.2055, 0.9677, 0.8626], ["O", 0.2067, 0.9013, 0.7594], ["O", 0.6361, 0.6915, 0.9156], ["O", 0.2149, 0.8509, 0.6452], ["O", 0.9437, 0.2468, 0.7968], ["Al", 0.1445, 0.5739, 0.8733], ["N", 0.1699, 0.3183, 0.9646], ["O", 0.6967, 0.5071, 0.9029], ["Si", 0.065, 0.1626, 0.6685], ["O", 0.8228, 0.6478, 0.9655], ["N", 0.8465, 0.8902, 0.8068], ["O", 0.3884, 0.8666, 0.8], ["Al", 0.01, 0.1642, 0.949], ["O", 0.3167, 0.7441, 0.7437], ["O", 0.7791, 0.4642, 0.8001], ["N", 0.6485, 0.3187, 0.8544], ["O", 0.1076, 0.2801, 0.6409], ["O", 0.0067, 0.7601, 0.797], ["N", 0.0129, 0.499, 0.9619], ["Al", 0.7477, 0.0559, 0.6685], ["Al", 0.8781, 0.2082, 0.8905], ["Al", 0.3892, 0.8339, 0.8393], ["O", 0.6918, 0.7946, 0.8625], ["Al", 0.878, 0.0529, 0.7875], ["O", 0.134, 0.3918, 0.8704], ["Al", 0.6245, 0.8923, 0.8836], ["Al", 0.0757, 0.7978, 0.9175]]}, "structure_after_r2scan": {"lattice_angstrom": [[9.228, 5.328, 0.0], [-9.228, 5.328, 0.0], [0.0, 0.0, 45.122]], "sites_fractional": [["Si", 0.0031, 0.5077, 0.6053], ["Si", 0.177, 0.8382, 0.6096], ["Si", 0.0065, 0.0056, 0.607], ["Si", 0.1571, 0.3272, 0.6064], ["Si", 0.3378, 0.6724, 0.6079], ["Si", 0.3362, 0.1715, 0.6065], ["Si", 0.5024, 0.5029, 0.6083], ["Si", 0.6725, 0.8477, 0.6112], ["Si", 0.5021, 0.0044, 0.6064], ["Si", 0.6671, 0.3399, 0.6039], ["Si", 0.8302, 0.6698, 0.6078], ["Si", 0.8353, 0.1827, 0.6083], ["C", 0.1713, 0.6721, 0.5936], ["C", 0.3354, 0.0044, 0.5934], ["C", 0.1689, 0.1684, 0.5923], ["C", 0.3317, 0.4996, 0.5962], ["C", 0.5042, 0.838, 0.5936], ["C", 0.501, 0.3388, 0.5924], ["C", 0.6657, 0.6737, 0.5949], ["C", 0.8395, 0.0113, 0.595], ["C", 0.6659, 0.1711, 0.5928], ["C", 0.8351, 0.5072, 0.5921], ["C", 0.0038, 0.8351, 0.5959], ["C", 0.0008, 0.3406, 0.5921], ["Si", 0.1677, 0.668, 0.5517], ["Si", 0.3332, 0.0002, 0.5516], ["Si", 0.1665, 0.1664, 0.5511], ["Si", 0.3331, 0.4999, 0.5523], ["Si", 0.5013, 0.8339, 0.5519], ["Si", 0.5, 0.3343, 0.551], ["Si", 0.6659, 0.6681, 0.5524], ["Si", 0.8343, 0.0024, 0.5524], ["Si", 0.6663, 0.1667, 0.5512], ["Si", 0.8337, 0.5018, 0.5509], ["Si", 0.001, 0.8332, 0.5523], ["Si", 0.9997, 0.3339, 0.551], ["C", 0.1667, 0.5, 0.5377], ["C", 0.3333, 0.8333, 0.5377], ["C", 0.1667, 1.0, 0.5377], ["C", 0.3333, 0.3333, 0.5377], ["C", 0.5, 0.6667, 0.5377], ["C", 0.5, 0.1667, 0.5377], ["C", 0.6667, 0.5, 0.5377], ["C", 0.8333, 0.8333, 0.5377], ["C", 0.6667, 1.0, 0.5377], ["C", 0.8333, 0.3333, 0.5377], ["C", 0.0, 0.6667, 0.5377], ["C", 0.0, 0.1667, 0.5377], ["Si", 0.1667, 0.5, 0.4957], ["Si", 0.3333, 0.8333, 0.4957], ["Si", 0.1667, 1.0, 0.4957], ["Si", 0.3333, 0.3333, 0.4957], ["Si", 0.5, 0.6667, 0.4957], ["Si", 0.5, 0.1667, 0.4957], ["Si", 0.6667, 0.5, 0.4957], ["Si", 0.8333, 0.8333, 0.4957], ["Si", 0.6667, 1.0, 0.4957], ["Si", 0.8333, 0.3333, 0.4957], ["Si", 0.0, 0.6667, 0.4957], ["Si", 0.0, 0.1667, 0.4957], ["C", 0.1667, 0.6667, 0.4818], ["C", 0.3333, 0.0, 0.4818], ["C", 0.1667, 0.1667, 0.4818], ["C", 0.3333, 0.5, 0.4818], ["C", 0.5, 0.8333, 0.4818], ["C", 0.5, 0.3333, 0.4818], ["C", 0.6667, 0.6667, 0.4818], ["C", 0.8333, 0.0, 0.4818], ["C", 0.6667, 0.1667, 0.4818], ["C", 0.8333, 0.5, 0.4818], ["C", 0.0, 0.8333, 0.4818], ["C", 0.0, 0.3333, 0.4818], ["Si", 0.1667, 0.6667, 0.4399], ["Si", 0.3333, 0.0, 0.4399], ["Si", 0.1667, 0.1667, 0.4399], ["Si", 0.3333, 0.5, 0.4399], ["Si", 0.5, 0.8333, 0.4399], ["Si", 0.5, 0.3333, 0.4399], ["Si", 0.6667, 0.6667, 0.4399], ["Si", 0.8333, 0.0, 0.4399], ["Si", 0.6667, 0.1667, 0.4399], ["Si", 0.8333, 0.5, 0.4399], ["Si", 0.0, 0.8333, 0.4399], ["Si", 0.0, 0.3333, 0.4399], ["C", 1.0, 0.5, 0.4261], ["C", 0.1667, 0.8333, 0.4261], ["C", 0.0, 0.0, 0.4261], ["C", 0.1667, 0.3333, 0.4261], ["C", 0.3333, 0.6667, 0.4261], ["C", 0.3333, 0.1667, 0.4261], ["C", 0.5, 0.5, 0.4261], ["C", 0.6667, 0.8333, 0.4261], ["C", 0.5, 1.0, 0.4261], ["C", 0.6667, 0.3333, 0.4261], ["C", 0.8333, 0.6667, 0.4261], ["C", 0.8333, 0.1667, 0.4261], ["Si", 1.0, 0.5, 0.3841], ["Si", 0.1667, 0.8333, 0.3841], ["Si", 0.0, 0.0, 0.3841], ["Si", 0.1667, 0.3333, 0.3841], ["Si", 0.3333, 0.6667, 0.3841], ["Si", 0.3333, 0.1667, 0.3841], ["Si", 0.5, 0.5, 0.3841], ["Si", 0.6667, 0.8333, 0.3841], ["Si", 0.5, 1.0, 0.3841], ["Si", 0.6667, 0.3333, 0.3841], ["Si", 0.8333, 0.6667, 0.3841], ["Si", 0.8333, 0.1667, 0.3841], ["C", 0.1667, 0.6667, 0.3702], ["C", 0.3333, 0.0, 0.3702], ["C", 0.1667, 0.1667, 0.3702], ["C", 0.3333, 0.5, 0.3702], ["C", 0.5, 0.8333, 0.3702], ["C", 0.5, 0.3333, 0.3702], ["C", 0.6667, 0.6667, 0.3702], ["C", 0.8333, 0.0, 0.3702], ["C", 0.6667, 0.1667, 0.3702], ["C", 0.8333, 0.5, 0.3702], ["C", 0.0, 0.8333, 0.3702], ["C", 0.0, 0.3333, 0.3702], ["H", 0.1667, 0.6667, 0.3464], ["H", 0.3333, 0.0, 0.3464], ["H", 0.1667, 0.1667, 0.3464], ["H", 0.3333, 0.5, 0.3464], ["H", 0.5, 0.8333, 0.3464], ["H", 0.5, 0.3333, 0.3464], ["H", 0.6667, 0.6667, 0.3464], ["H", 0.8333, 0.0, 0.3464], ["H", 0.6667, 0.1667, 0.3464], ["H", 0.8333, 0.5, 0.3464], ["H", 0.0, 0.8333, 0.3464], ["H", 0.0, 0.3333, 0.3464], ["Si", 0.9982, 0.4905, 0.9999], ["Si", 0.1608, 0.822, 0.9974], ["Si", 0.9985, 0.9941, 0.9993], ["Si", 0.1653, 0.3257, 0.0009], ["Si", 0.3292, 0.6605, 0.9999], ["Si", 0.3324, 0.1629, 0.9999], ["Si", 0.4965, 0.4987, 0.999], ["Si", 0.6635, 0.8289, 0.0], ["Si", 0.5003, 0.9979, 0.001], ["Si", 0.6659, 0.3295, 0.0015], ["Si", 0.829, 0.6584, 0.0005], ["Si", 0.8293, 0.1588, 0.9999], ["C", 0.1641, 0.6615, 0.0132], ["C", 0.3287, 0.9916, 0.0121], ["C", 0.1654, 0.1586, 0.0149], ["C", 0.332, 0.4979, 0.014], ["C", 0.496, 0.829, 0.0133], ["C", 0.4994, 0.3332, 0.0139], ["C", 0.6636, 0.6629, 0.0134], ["C", 0.8308, 0.9934, 0.0139], ["C", 0.6648, 0.1625, 0.015], ["C", 0.8329, 0.4946, 0.0141], ["C", 0.9987, 0.8269, 0.0123], ["C", 0.9966, 0.3258, 0.0144], ["Si", 0.1662, 0.666, 0.0555], ["Si", 0.3315, 0.9979, 0.0552], ["Si", 0.1664, 0.165, 0.0558], ["Si", 0.3332, 0.4998, 0.0557], ["Si", 0.4991, 0.8326, 0.0557], ["Si", 0.4998, 0.3341, 0.0556], ["Si", 0.6657, 0.6658, 0.0555], ["Si", 0.8332, 0.999, 0.0556], ["Si", 0.6668, 0.1661, 0.0562], ["Si", 0.8332, 0.4986, 0.0558], ["Si", 0.0007, 0.8328, 0.0551], ["Si", 0.999, 0.3316, 0.0557], ["C", 0.1667, 0.5, 0.0696], ["C", 0.3333, 0.8333, 0.0696], ["C", 0.1667, 1.0, 0.0696], ["C", 0.3333, 0.3333, 0.0696], ["C", 0.5, 0.6667, 0.0696], ["C", 0.5, 0.1667, 0.0696], ["C", 0.6667, 0.5, 0.0696], ["C", 0.8333, 0.8333, 0.0696], ["C", 0.6667, 1.0, 0.0696], ["C", 0.8333, 0.3333, 0.0696], ["C", 0.0, 0.6667, 0.0696], ["C", 0.0, 0.1667, 0.0696], ["Si", 0.1667, 0.5, 0.1116], ["Si", 0.3333, 0.8333, 0.1116], ["Si", 0.1667, 1.0, 0.1116], ["Si", 0.3333, 0.3333, 0.1116], ["Si", 0.5, 0.6667, 0.1116], ["Si", 0.5, 0.1667, 0.1116], ["Si", 0.6667, 0.5, 0.1116], ["Si", 0.8333, 0.8333, 0.1116], ["Si", 0.6667, 1.0, 0.1116], ["Si", 0.8333, 0.3333, 0.1116], ["Si", 0.0, 0.6667, 0.1116], ["Si", 0.0, 0.1667, 0.1116], ["C", 0.1667, 0.6667, 0.1256], ["C", 0.3333, 0.0, 0.1256], ["C", 0.1667, 0.1667, 0.1256], ["C", 0.3333, 0.5, 0.1256], ["C", 0.5, 0.8333, 0.1256], ["C", 0.5, 0.3333, 0.1256], ["C", 0.6667, 0.6667, 0.1256], ["C", 0.8333, 0.0, 0.1256], ["C", 0.6667, 0.1667, 0.1256], ["C", 0.8333, 0.5, 0.1256], ["C", 0.0, 0.8333, 0.1256], ["C", 0.0, 0.3333, 0.1256], ["Si", 0.1667, 0.6667, 0.1674], ["Si", 0.3333, 0.0, 0.1674], ["Si", 0.1667, 0.1667, 0.1674], ["Si", 0.3333, 0.5, 0.1674], ["Si", 0.5, 0.8333, 0.1674], ["Si", 0.5, 0.3333, 0.1674], ["Si", 0.6667, 0.6667, 0.1674], ["Si", 0.8333, 0.0, 0.1674], ["Si", 0.6667, 0.1667, 0.1674], ["Si", 0.8333, 0.5, 0.1674], ["Si", 0.0, 0.8333, 0.1674], ["Si", 0.0, 0.3333, 0.1674], ["C", 1.0, 0.5, 0.1812], ["C", 0.1667, 0.8333, 0.1812], ["C", 0.0, 0.0, 0.1812], ["C", 0.1667, 0.3333, 0.1812], ["C", 0.3333, 0.6667, 0.1812], ["C", 0.3333, 0.1667, 0.1812], ["C", 0.5, 0.5, 0.1812], ["C", 0.6667, 0.8333, 0.1812], ["C", 0.5, 1.0, 0.1812], ["C", 0.6667, 0.3333, 0.1812], ["C", 0.8333, 0.6667, 0.1812], ["C", 0.8333, 0.1667, 0.1812], ["Si", 1.0, 0.5, 0.2232], ["Si", 0.1667, 0.8333, 0.2232], ["Si", 0.0, 0.0, 0.2232], ["Si", 0.1667, 0.3333, 0.2232], ["Si", 0.3333, 0.6667, 0.2232], ["Si", 0.3333, 0.1667, 0.2232], ["Si", 0.5, 0.5, 0.2232], ["Si", 0.6667, 0.8333, 0.2232], ["Si", 0.5, 1.0, 0.2232], ["Si", 0.6667, 0.3333, 0.2232], ["Si", 0.8333, 0.6667, 0.2232], ["Si", 0.8333, 0.1667, 0.2232], ["C", 0.1667, 0.6667, 0.2372], ["C", 0.3333, 0.0, 0.2372], ["C", 0.1667, 0.1667, 0.2372], ["C", 0.3333, 0.5, 0.2372], ["C", 0.5, 0.8333, 0.2372], ["C", 0.5, 0.3333, 0.2372], ["C", 0.6667, 0.6667, 0.2372], ["C", 0.8333, 0.0, 0.2372], ["C", 0.6667, 0.1667, 0.2372], ["C", 0.8333, 0.5, 0.2372], ["C", 0.0, 0.8333, 0.2372], ["C", 0.0, 0.3333, 0.2372], ["H", 0.1667, 0.6667, 0.2609], ["H", 0.3333, 0.0, 0.2609], ["H", 0.1667, 0.1667, 0.2609], ["H", 0.3333, 0.5, 0.2609], ["H", 0.5, 0.8333, 0.2609], ["H", 0.5, 0.3333, 0.2609], ["H", 0.6667, 0.6667, 0.2609], ["H", 0.8333, 0.0, 0.2609], ["H", 0.6667, 0.1667, 0.2609], ["H", 0.8333, 0.5, 0.2609], ["H", 0.0, 0.8333, 0.2609], ["H", 0.0, 0.3333, 0.2609], ["N", 0.286, 0.2649, 0.9085], ["N", 0.0569, 0.3259, 0.7351], ["Al", 0.6736, 0.4972, 0.6671], ["O", 0.3094, 0.6244, 0.8466], ["Al", 0.0839, 0.3691, 0.7778], ["Al", 0.3273, 0.3258, 0.9466], ["Si", 0.5109, 0.1719, 0.9502], ["N", 0.8272, 0.1478, 0.9615], ["N", 0.3165, 0.3069, 0.7458], ["N", 0.7292, 0.1603, 0.7071], ["Al", 0.4366, 0.7192, 0.7199], ["Al", 0.8926, 0.1462, 0.7226], ["N", 0.2169, 0.2573, 0.689], ["Al", 0.9077, 0.3252, 0.9402], ["Al", 0.0289, 0.3151, 0.8347], ["O", 0.2005, 0.9462, 0.8999], ["Al", 0.598, 0.2832, 0.7874], ["Si", 0.3001, 0.3975, 0.8864], ["N", 0.214, 0.3822, 0.808], ["Al", 0.6638, 0.32, 0.8949], ["O", 0.6059, 0.7461, 0.7257], ["Si", 0.2232, 0.3473, 0.7215], ["Al", 0.5374, 0.0375, 0.7172], ["N", 0.0955, 0.5469, 0.7738], ["Al", 0.7434, 0.6648, 0.8806], ["Si", 0.56, 0.9758, 0.7865], ["O", 0.0604, 0.9244, 0.8494], ["N", 0.1354, 0.6421, 0.9088], ["O", 0.5143, 0.833, 0.9172], ["Al", 0.3403, 0.1352, 0.9023], ["Al", 0.3812, 0.3198, 0.667], ["O", 0.9977, 0.9975, 0.9631], ["O", 0.5372, 0.9668, 0.7513], ["O", 0.0205, 0.0025, 0.645], ["O", 0.8619, 0.5015, 0.742], ["O", 0.1511, 0.7837, 0.9583], ["O", 0.5071, 0.6341, 0.8113], ["Al", 0.4618, 0.2887, 0.8418], ["Al", 0.6607, 0.1317, 0.8407], ["O", 0.3173, 0.658, 0.9617], ["O", 0.9865, 0.5044, 0.6414], ["N", 0.411, 0.8566, 0.6957], ["Al", 0.9286, 0.5545, 0.7787], ["O", 0.6844, 0.3652, 0.6407], ["Al", 0.265, 0.8603, 0.7243], ["O", 0.2903, 0.5292, 0.7142], ["O", 0.348, 0.5366, 0.9084], ["O", 0.0981, 0.0711, 0.7825], ["N", 0.8135, 0.4641, 0.6876], ["O", 0.8091, 0.6697, 0.6446], ["O", 0.9954, 0.4741, 0.8447], ["O", 0.6409, 0.8259, 0.9638], ["O", 0.5967, 0.2859, 0.7459], ["O", 0.9072, 0.7434, 0.9079], ["O", 0.348, 0.6953, 0.6441], ["Al", 0.1425, 0.5552, 0.7324], ["Al", 0.9402, 0.7806, 0.8279], ["Al", 0.9171, 0.6474, 0.7145], ["O", 0.8181, 0.3124, 0.9063], ["Si", 0.8386, 0.3793, 0.6573], ["O", 0.5212, 0.3659, 0.6931], ["Al", 0.4331, 0.2517, 0.7272], ["O", 0.3814, 0.0653, 0.7173], ["Al", 0.7888, 0.8206, 0.7315], ["O", 0.8293, 0.6251, 0.8495], ["O", 0.3405, 0.1159, 0.8611], ["O", 0.0065, 0.2537, 0.9179], ["N", 0.6191, 0.1364, 0.8014], ["O", 0.5087, 0.4837, 0.6457], ["Al", 0.0374, 0.8815, 0.7747], ["N", 0.8223, 0.2182, 0.6457], ["O", 0.6601, 0.3111, 0.9647], ["Al", 0.7546, 0.6267, 0.9314], ["O", 0.5186, 0.0227, 0.9633], ["N", 0.4373, 0.2756, 0.8023], ["O", 0.8317, 0.7488, 0.6966], ["O", 0.7624, 0.0167, 0.9057], ["Al", 0.2715, 0.2485, 0.7857], ["Si", 0.1599, 0.6277, 0.9454], ["Al", 0.227, 0.7466, 0.7795], ["N", 0.5602, 0.9466, 0.8549], ["Al", 0.4857, 0.6651, 0.9326], ["O", 0.481, 0.5029, 0.9613], ["N", 0.5158, 0.1699, 0.9139], ["O", 0.3378, 0.182, 0.642], ["Al", 0.8166, 0.4567, 0.8393], ["N", 0.7004, 0.8815, 0.6486], ["O", 0.4973, 0.9912, 0.6431], ["Al", 0.6591, 0.9748, 0.9409], ["O", 0.1019, 0.6891, 0.712], ["N", 0.9149, 0.0653, 0.6875], ["O", 0.2342, 0.8198, 0.8518], ["Si", 0.3641, 0.8438, 0.6592], ["O", 0.857, 0.0015, 0.7472], ["N", 0.3619, 0.1771, 0.9622], ["Al", 0.7468, 0.342, 0.7207], ["N", 0.4067, 0.4239, 0.8557], ["Al", 0.8426, 0.8522, 0.6647], ["Al", 0.676, 0.7872, 0.8186], ["Si", 0.3652, 0.5122, 0.8285], ["O", 0.679, 0.928, 0.796], ["O", 0.8569, 0.1864, 0.8526], ["O", 0.9148, 0.7694, 0.7459], ["Si", 0.2076, 0.9475, 0.8625], ["O", 0.1966, 0.878, 0.7597], ["O", 0.6482, 0.6896, 0.9143], ["O", 0.2157, 0.8421, 0.6458], ["O", 0.9461, 0.2156, 0.7976], ["Al", 0.1487, 0.5589, 0.8725], ["N", 0.1701, 0.3114, 0.9645], ["O", 0.6939, 0.493, 0.9027], ["Si", 0.0693, 0.1578, 0.6674], ["O", 0.8203, 0.6425, 0.9654], ["N", 0.8589, 0.8474, 0.8023], ["O", 0.3921, 0.8432, 0.8004], ["Al", 0.0115, 0.1562, 0.9487], ["O", 0.3089, 0.7286, 0.7447], ["O", 0.7778, 0.4414, 0.8001], ["N", 0.6481, 0.3004, 0.8542], ["O", 0.1129, 0.2808, 0.6411], ["O", 0.0269, 0.728, 0.7993], ["N", 0.0119, 0.4897, 0.9618], ["Al", 0.7511, 0.059, 0.6693], ["Al", 0.873, 0.1899, 0.8911], ["Al", 0.3901, 0.8177, 0.8402], ["O", 0.6953, 0.7802, 0.8597], ["Al", 0.8936, 0.0272, 0.7877], ["O", 0.1422, 0.3797, 0.8703], ["Al", 0.6239, 0.8743, 0.8837], ["Al", 0.0802, 0.7806, 0.9174]]}, "definitions": "The barrier for holes is the channel's valence edge less the insulator's, and that for electrons is the insulator's conduction edge less the channel's. By our own rule, the glass's valence edge passes over one filled level for every 20 anions, which in oxides usually puts it 0.2 to 0.7 eV under the highest, and with nitrogen can put it further. Its conduction edge passes over up to as many empty levels that are spread over fewer than ten atoms.", "run_times": ["r²SCAN and HSE06 on the channel's crystal (8 atoms): 8 s on 16 vCPUs (Intel Xeon).", "melt, quench and vibrations of the glass with PET-MAD, 6 runs (127 atoms): 1,505 to 2,962 s each on 4 vCPUs (AMD EPYC, Intel Xeon).", "r²SCAN relaxation of the glass in the DFT code, 6 runs (127 atoms): 155 to 329 s each on 16 vCPUs (Intel Xeon).", "levels of the glass in the DFT code, once with HSE06 and twice with dielectric-dependent PBE0, 6 runs (127 atoms): 204 to 456 s each on 16 vCPUs (Intel Xeon).", "melt and quench of the insulator on the channel with PET-MAD, 10 runs (298 atoms): 850 to 2,720 s each on 16 vCPUs (AMD EPYC, Intel Xeon).", "r²SCAN relaxation of the stack in the DFT code, 10 runs (394 atoms): 168 to 288 s each on 16 vCPUs (Intel Xeon)."]}